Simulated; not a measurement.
{"material": "P6₄22 TaSi₂(0001) on P6₃/mmc Ru(0001)", "family": "joints between two conductors", "design": {"substrate": "Ru", "film": "TaSi2", "fit": 1}, "method": "One abrupt interface between two stoichiometric slabs in vacuum, at 0 K, with the film strained to the substrate. Indices are on the axes of each space group's standard setting. Each crystal was relaxed beforehand in r²SCAN+rVV10 in VASP. The learned potential PET-MAD ranked its faces and endings, and with D3 chose the arrangement, and but for magnetic metals and some other magnets set the film's thinning and inner displacements and each slab's far face, which DFT holds as they are. r²SCAN+rVV10 in our DFT code (PAW, 480 eV, dipole correction) relaxed up to 6 Å on each side of the interface, and the same atoms of each slab alone, for up to three pairs of endings. The values are those of the pair with the highest work of separation less the cost of its two cuts, which is the potential's less what the bare slabs gain in DFT.", "check_against_measurements": {"summary": "The works were compared with published values for 30 pairs. The 6 pairs of solid elements, whose values rest on estimated surface energies, were 0.27 J/m² off (root mean square), but the 24 of a metal on a carbide, nitride or boride, mostly measured as liquid drops and then raised by 28% (the median by which the solid metals' calculated surface energies exceed their liquids' measured surface tensions), were 1.3 J/m² too high on average, and their differences hardly beat predicting none (1.15 against 1.26 J/m²). The work functions of 41 faces, nearly all of elements, were 0.31 eV off, and 0.11 eV too low on average. Works between other compounds, and the distance, are unchecked. About a fifth of the library was added after this comparison: most of its magnets, ordered alloys and semimetals, every crystal of over 24 atoms, and those with Pr, Nd or a noble gas.", "properties": {"work of separation": {"bar": "missed, with an error in a change of 1.18 J/m², against a bar of 0.45 and 1.44 for predicting no change", "least_change_taken_as_resolved": "1.45 J/m²"}, "contact potential": {"bar": "missed, with an error in a change of 0.41 eV, against a bar of 0.30 and 0.82 for predicting no change", "least_change_taken_as_resolved": "0.45 eV"}}}, "warnings": ["Nothing tests how far the two crystals would react in time, or whether this interface could be grown. Other faces, endings or oxygen contents can give very different values."], "substrate": {"formula": "Ru", "space_group": "P6_3/mmc", "lattice_lengths_A": [2.699, 2.699, 4.267], "face": "(0001)", "cells_in_the_ending": 1, "outer_planes_before_relaxing": "Ru, Ru at 2.1 Å", "bare_work_function_eV": 5.14}, "film": {"formula": "TaSi2", "space_group": "P6_422", "lattice_lengths_A": [4.767, 4.767, 6.553], "face": "(0001)", "cells_in_the_ending": 1, "outer_planes_before_relaxing": "TaSi₂, TaSi₂ at 2.2 Å", "on_the_relaxed_bare_face": "each element's outermost atom lies at a depth of 0.0 Å for Si and 0.2 Å for Ta", "note": "The lattice lengths are the unstrained crystal's, and the bare levels the strained film's.", "bare_work_function_eV": 4.15}, "fit": "1 cell of TaSi₂(0001) on 3 of Ru(0001), with [2-1-10] along [1-100], in 18.9 Å² and 36 atoms; the film is strained by −1.9% and −1.9% in the plane and +0.9% along its normal", "values": {"work_of_separation_J_per_m2": 5.61, "shortest_distance_across_A": 2.49, "contact_potential_eV": -1.0}, "standard_errors": {}, "definitions": {"work_of_separation_J_per_m2": "The energy to part the interface into two relaxed slabs, with the film still strained.", "shortest_distance_across_A": "The shortest distance between an atom of the substrate and one of the film.", "contact_potential_eV": "The film's work function less the substrate's, on the bare faces that join."}, "search": ["the learned potential PET-MAD, with D3's dispersion, relaxed 32 placings, and has a work of separation of 5.63 J/m² for this one", "Ru ends, before relaxing and in one cell of its face, in Ru, Ru at 2.1 Å", "TaSi₂ ends, before relaxing and in one cell of its face, in TaSi₂, TaSi₂ at 2.2 Å", "TaSi₂ is chiral, and the search may have laid it in either hand"], "other_endings": [], "bonding": "shortest distance across 2.49 Å (Si–Ru, the film's atom first); contacts within 1.17 times their covalent radii and 0.7 Å of both atoms' shortest: Si–Ru 31.7 per nm² at 2.49–2.59 Å, Ta–Ru 15.8 per nm² at 2.71–2.76 Å", "structure": {"cell_A": [[0.0, 4.675, 0.0], [-4.049, -2.338, 0.0], [0.0, 0.0, 38.4]], "symbols": "Ru Ru Ru Ru Ru Ru Ru Ru Ru Ru Ru Ru Ru Ru Ru Ru Ru Ru Ta Si Si Ta Si Si Ta Si Si Ta Si Si Ta Si Si Ta Si Si", "substrate_atoms": 18, "positions_from_the_learned_potential_A": [[-2.7, 1.56, 7.37], [-1.35, 0.78, 9.42], [-2.7, 1.56, 11.57], [-1.35, 0.78, 13.69], [-2.7, 1.56, 15.84], [-1.35, 0.78, 17.96], [-4.05, -0.78, 7.37], [-2.7, -1.56, 9.42], [-0.0, 1.56, 11.57], [-2.7, 3.11, 13.69], [-0.0, 1.55, 15.81], [-2.7, 3.11, 17.96], [-1.35, 3.89, 7.37], [-4.05, 0.78, 9.42], [-1.35, 3.89, 11.57], [-4.05, 0.78, 13.69], [-1.35, -0.78, 15.81], [-0.0, 3.11, 17.94], [-0.75, 0.34, 30.92], [-2.14, 2.67, 31.03], [-3.41, 0.35, 31.02], [-0.75, 2.68, 28.81], [-3.42, -1.95, 28.8], [-2.13, 0.29, 28.8], [-2.78, 1.51, 26.62], [-0.02, 1.5, 26.62], [-1.48, -0.82, 26.62], [-0.76, 0.34, 24.44], [-2.13, 2.72, 24.42], [-3.43, 0.29, 24.42], [-0.76, 2.67, 22.19], [-3.45, -1.93, 22.27], [-2.11, 0.27, 22.26], [-2.77, 1.52, 20.15], [-0.05, 1.52, 19.92], [-1.4, -0.8, 19.92]], "relaxed_positions_A": [[-2.7, 1.56, 7.37], [-1.35, 0.78, 9.42], [-2.7, 1.56, 11.57], [-1.35, 0.78, 13.71], [-2.69, 1.56, 15.84], [-1.36, 0.78, 17.95], [-4.05, -0.78, 7.37], [-2.7, -1.56, 9.42], [-0.0, 1.56, 11.57], [-2.7, 3.12, 13.72], [0.01, 1.56, 15.82], [-2.69, 3.08, 17.95], [-1.35, 3.89, 7.37], [-4.05, 0.78, 9.42], [-1.35, 3.89, 11.57], [-4.05, 0.78, 13.72], [-1.35, -0.78, 15.82], [0.03, 3.11, 17.92], [-0.76, 0.34, 31.02], [-2.15, 2.67, 31.13], [-3.42, 0.35, 31.12], [-0.76, 2.68, 28.9], [-3.42, -1.95, 28.9], [-2.14, 0.28, 28.89], [-2.78, 1.51, 26.72], [-0.03, 1.5, 26.72], [-1.49, -0.83, 26.72], [-0.76, 0.34, 24.51], [-2.13, 2.71, 24.49], [-3.44, 0.3, 24.49], [-0.77, 2.67, 22.25], [-3.44, -1.93, 22.32], [-2.14, 0.26, 22.32], [-2.77, 1.51, 20.21], [-0.06, 1.52, 19.95], [-1.4, -0.81, 19.95]], "largest_force_eV_per_A": 0.012}, "run_times": ["structure search with the learned potential PET-MAD and D3 (36 atoms): 59 s on 16 vCPUs (AMD EPYC).", "r²SCAN+rVV10 relaxation of a slab in our DFT code, 3 runs (18 to 36 atoms): 30 to 52 s each on 16 vCPUs (AMD EPYC).", "r²SCAN+rVV10 single point of a slab in our DFT code, 3 runs (18 to 36 atoms): 12 to 49 s each on 16 vCPUs (AMD EPYC)."]}